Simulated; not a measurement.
{"formula": "C12H8CuN4S2", "space_group": "C2/c", "property": "orbital make-up of the electronic states", "method": {"name": "r²SCAN+rVV10, with Löwdin's projections of the states", "program": "our DFT code", "known_error": "In our tests on 61 crystals, our DFT code and VASP agreed within 0.05 eV on a centre and 1 point on a share nine times in ten, but another choice of orbitals often changes a share by 10 to 60% of itself, and typically moves a centre by 0.1 eV, or by 0.3 for an early metal's d and 0.7 for a metal's p."}, "notes": ["Our DFT code projects the states on free atoms' orbitals, made orthogonal by Löwdin's method, and our own script averages over energy, so counts and shares are approximate.", "A shell's centre is the mean energy of the middle 80% of its filled states, over all its element's atoms, and its marks are the means around their 10% and 90% points. Its count includes its share of the bonds, so a formally empty shell has one too.", "Energies are from the valence-band top, and states are counted down to −12 eV. A shell may have gaps between its marks, so its centre is a mean and needn't be a level. Weight in a distant band can pull a mark far out, and the centre too.", "The shares of the highest filled and the lowest empty state are means over any states that are degenerate with them. Those within 0.3 eV can differ, since a flatter band nearby can outweigh that state.", "The rest of the states lies in shells that aren't named, such as most elements' outer s, or in no orbital, as between the atoms. Most metals' empty p shells aren't projected on, so their neighbours' counts and shares take in part of that weight.", "The remaining notes are on the crystal's structure and ground state.", "Without a U, the gap in r²SCAN+rVV10 of a compound with moments on an open d shell can be several times too narrow.", "r²SCAN+rVV10 can choose the wrong magnetic order, or give one to a crystal that really has none."], "caution": "Some of these results are doubtful; see the notes after them.", "values": {"filled_shells": {"Cu 3d": {"electrons_per_atom": 9.2, "centre_eV": -2.65, "lower_mark_eV": -5.3, "upper_mark_eV": -1.2}, "C 2p": {"electrons_per_atom": 2.6, "centre_eV": -5.15, "lower_mark_eV": -9.5, "upper_mark_eV": -2.0}, "N 2p": {"electrons_per_atom": 3.7, "centre_eV": -4.44, "lower_mark_eV": -8.2, "upper_mark_eV": -0.5}, "H 1s": {"electrons_per_atom": 0.7, "centre_eV": -6.25, "lower_mark_eV": -10.1, "upper_mark_eV": -3.6}, "S 3p": {"electrons_per_atom": 4.3, "centre_eV": -1.71, "lower_mark_eV": -5.5, "upper_mark_eV": -0.1}}, "shares_within_0.3_eV_of_the_valence_band_top_percent": {"S 3p": 66, "N 2p": 24, "Cu 3d": 7, "C 2p": 1, "the rest": 2}, "shares_within_0.3_eV_of_the_conduction_band_bottom_percent": {"Cu 3d": 58, "N 2p": 21, "C 2p": 4, "H 1s": 1, "S 3p": 1, "the rest": 14}, "shares_of_the_highest_filled_state_percent": {"S 3p": 66, "N 2p": 22, "Cu 3d": 10, "C 2p": 1, "the rest": 1}, "shares_of_the_lowest_empty_state_percent": {"Cu 3d": 58, "N 2p": 21, "C 2p": 4, "H 1s": 2, "S 3p": 1, "the rest": 14}, "other_spins_edge_below_the_valence_band_top_eV": 0.02, "other_spins_edge_above_the_conduction_band_bottom_eV": 0.77, "top_and_bottom_have_opposite_spins": false}, "structure": {"cell": {"a": 7.904, "b": 15.323, "c": 10.249, "beta": 93.5}, "sites": [["Cu", "4e", 0, 0.1033, 0.25], ["C", "8f", 0.0863, 0.2821, 0.2798], ["C", "8f", 0.0895, 0.2334, 0.6131], ["C", "8f", 0.1582, 0.1508, 0.6337], ["C", "8f", 0.1777, 0.3572, 0.3124], ["C", "8f", 0.1954, 0.0272, 0.9325], ["C", "8f", 0.1883, 0.3057, 0.646], ["N", "8f", 0.1325, 0.0201, 0.3533], ["N", "8f", 0.1532, 0.2021, 0.3021], ["H", "8f", 0.0386, 0.2419, 0.9289], ["H", "8f", 0.0852, 0.0929, 0.6088], ["H", "8f", 0.1226, 0.4212, 0.2961], ["H", "8f", 0.1419, 0.3716, 0.6305], ["S", "8f", 0.2212, 0.4064, 0.9592]], "relaxed_in": "r²SCAN+rVV10", "starting_structure": "a measured one from the Crystallography Open Database"}, "ground_state": {"method": "r²SCAN+rVV10", "program": "our DFT code", "energy_above_hull_meV_per_atom": 237, "magnetic_order": "ferromagnetic", "kind_of_order_is_decided_in_this_method": false}, "notes_on_the_results": {"notes": ["What a shell has below the lowest energy that is counted, as in the 2s bands of N, O and F, is left out, so its count can be short. That limit may run through a band here, so the marks and centres of H 1s may depend on it.", "The remaining notes are on the crystal's structure and ground state.", "Its volume ends 6% smaller than in the measured structure from which it began. The calculation leaves out thermal and zero-point expansion.", "The magnetic order is undecided, since the lowest states are too close to rank with confidence."]}, "run_times": {"this_property": ["Our DFT code, r²SCAN+rVV10 single point with density of states (54 atoms, 48 k-points, 384-point k-mesh for the density of states, spin-polarised): 3.8 min on 16 vCPUs (AMD EPYC)."]}}